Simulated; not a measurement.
{"material": "amorphous Ti₀.₈Zr₀.₂O₂ on Si₃Ge", "family": "amorphous insulators on silicon, germanium and other cubic channels", "design": {"channel": "Si3Ge", "host": "Ti", "guest": "Zr", "share": 0.2, "nitrogen": 0}, "what": "one periodic stack of amorphous Ti₀.₈Zr₀.₂O₂ and Si₃Ge(001), with two interfaces", "formula": "Ti32Zr8Ge24O96Si64", "method": "A stack is periodic, with two abrupt interfaces on Si₃Ge(001), and has no native oxide, interlayer, hydrogen or fixed charge. The insulator has just enough extra anions to take the electrons of the faces' cut bonds. The channel is an unstrained, ordered cell of eight atoms, and not a random alloy. The insulator was melted and quenched between the faces by the learned potential PET-MAD, with every mass set to 25 u, under restraints that keep the channel whole, its back bonds free of anions, the anions apart and the film unpolarised. Then r²SCAN relaxed it for up to about eight steps at one k-point, with the channel's inner planes held, and lined up the two sides by the potentials at their atoms. The insulator's edges are medians over 6 cells of the glass alone, which PET-MAD quenched and r²SCAN relaxed. They are from PBE0 with 1/ε∞ of exact exchange, in one snapshot of PET-MAD's zero-point and 300 K vibrations. The channel's edges are HSE06's at r²SCAN's lattice, with the valence edge raised as spin–orbit coupling raises r²SCAN's. The code is our DFT code, but for the channel's lattice and spin–orbit shift and the glass's ε∞, which are VASP's.", "check_against_measurements": {"summary": "This method failed its check, against internal photoemission from one group on 12 channels and photoemission from seven groups on silicon. Between channels, a change in the insulator's conduction edge over the channel's valence edge was 0.68 eV off (root mean square), where 0.5 was allowed and predicting no change gives 0.70. A change of insulator was 0.69 eV off for electrons, against 0.64, and 0.87 for holes, against 0.92. Without silica, both were about twice as far off as predicting no change. Against internal photoemission, the conduction edges of insulators other than silica lay 0.5 eV too low on silicon, on average, and 0.5 eV too high on germanium. Barriers for holes were 0.7 eV too high on average, and Al₂O₃'s and HfO₂'s on silicon 0.9 to 2.3 eV too high. Nine of the alloy channels weren't compared, SiGe among them. The channel's gap, which the barrier for electrons subtracts, is unchecked, as are the density, the permittivity and the bonds.", "properties": {}}, "caveats": ["The potential feels no long-range field, and it sets where the ions near the interface end up, and so the interface's dipole. Melting eight pairs again in r²SCAN moved their mean barriers by up to 0.7 eV, and the standard errors leave that out.", "A stack has a gap if r²SCAN gives it over 0.3 eV at its one k-point. The others are averaged in, and the mean is unsound if they are the majority.", "By our own rule, a cell is partly crystallised if its cations' strongest Bragg peak is over half a perfect crystal's. Glassy ones have 0.15 to 0.4 of it, and some lie between.", "The hybrid's gaps of these glasses can miss those of real films by about 2 eV either way. Silica's is 9.9 eV against a measured 8.9 (Afanas'ev and Stesmans, 2000)."], "against_photoemission": "This very pair wasn't compared. In the check's TiO₂ on Si, the barrier for holes is 1.13 eV above one group's measured value. This design may miss by another amount.", "this_stack": {"electron_barrier_ev": 0.239, "hole_barrier_ev": 3.626, "r2scan_gap_at_one_k_point_ev": 0.305}, "mean_of_all_stacks": {"electron_barrier_ev": 0.273, "hole_barrier_ev": 3.592, "percent_with_a_gap": 50.0}, "partly_crystallised": false, "strongest_bragg_peak_of_the_cations": 0.177, "mean_atom_of_the_channel_faces": {"bonds_to_insulator_anions": 2.062, "bonds_to_insulator_cations": 0.0, "bonds_along_the_face": 0.0, "share_with_under_four_bonds": 0.0}, "largest_force_left_ev_angstrom": 0.118, "quench_ps": 14.4, "structure_from_learned_potential": {"lattice_angstrom": [[10.99, 0.0, 0.0], [0.0, 10.99, 0.0], [0.0, 0.0, 31.033]], "sites_fractional": [["Si", 0.987, 0.9564, 0.45], ["Si", 0.252, 0.2739, 0.4443], ["Si", 0.0289, 0.5164, 0.4456], ["Si", 0.2312, 0.7178, 0.4375], ["Si", 0.5333, 0.0268, 0.447], ["Si", 0.7563, 0.2114, 0.4467], ["Si", 0.4653, 0.4679, 0.4431], ["Si", 0.7675, 0.766, 0.4433], ["Ge", 0.1218, 0.3765, 0.3961], ["Si", 0.3765, 0.1286, 0.405], ["Ge", 0.1214, 0.8649, 0.3985], ["Si", 0.376, 0.6137, 0.3961], ["Ge", 0.6287, 0.3614, 0.4056], ["Si", 0.8887, 0.1091, 0.4007], ["Ge", 0.6223, 0.874, 0.4005], ["Si", 0.878, 0.6216, 0.4023], ["Si", 0.9973, 0.2451, 0.355], ["Ge", 0.2525, 0.0016, 0.3573], ["Si", 0.9946, 0.7443, 0.354], ["Ge", 0.2484, 0.4986, 0.3511], ["Si", 0.499, 0.2474, 0.3565], ["Ge", 0.7519, 0.9981, 0.3545], ["Si", 0.4984, 0.7483, 0.3551], ["Ge", 0.7483, 0.4964, 0.3577], ["Si", 0.1236, 0.1264, 0.3099], ["Si", 0.3764, 0.3736, 0.3099], ["Si", 0.1236, 0.6264, 0.3099], ["Si", 0.3764, 0.8736, 0.3099], ["Si", 0.6236, 0.1264, 0.3099], ["Si", 0.8764, 0.3736, 0.3099], ["Si", 0.6236, 0.6264, 0.3099], ["Si", 0.8764, 0.8736, 0.3099], ["Si", 0.9986, 0.0014, 0.2666], ["Si", 0.2514, 0.2486, 0.2666], ["Si", 0.9986, 0.5014, 0.2666], ["Si", 0.2514, 0.7486, 0.2666], ["Si", 0.4986, 0.0014, 0.2666], ["Si", 0.7514, 0.2486, 0.2666], ["Si", 0.4986, 0.5014, 0.2666], ["Si", 0.7514, 0.7486, 0.2666], ["Ge", 0.1236, 0.3736, 0.2223], ["Si", 0.3764, 0.1264, 0.2223], ["Ge", 0.1236, 0.8736, 0.2223], ["Si", 0.3764, 0.6264, 0.2223], ["Ge", 0.6236, 0.3736, 0.2223], ["Si", 0.8764, 0.1264, 0.2223], ["Ge", 0.6236, 0.8736, 0.2223], ["Si", 0.8764, 0.6264, 0.2223], ["Si", 0.9986, 0.2486, 0.1771], ["Ge", 0.2514, 0.0014, 0.1771], ["Si", 0.9986, 0.7486, 0.1771], ["Ge", 0.2514, 0.5014, 0.1771], ["Si", 0.4986, 0.2486, 0.1771], ["Ge", 0.7514, 0.0014, 0.1771], ["Si", 0.4986, 0.7486, 0.1771], ["Ge", 0.7514, 0.5014, 0.1771], ["Si", 0.1236, 0.1264, 0.1328], ["Si", 0.3764, 0.3736, 0.1328], ["Si", 0.1236, 0.6264, 0.1328], ["Si", 0.3764, 0.8736, 0.1328], ["Si", 0.6236, 0.1264, 0.1328], ["Si", 0.8764, 0.3736, 0.1328], ["Si", 0.6236, 0.6264, 0.1328], ["Si", 0.8764, 0.8736, 0.1328], ["Si", 0.9968, 0.001, 0.0863], ["Si", 0.2458, 0.2551, 0.0923], ["Si", 0.9928, 0.5065, 0.0903], ["Si", 0.2536, 0.7511, 0.0875], ["Si", 0.505, 0.9944, 0.0912], ["Si", 0.7526, 0.2531, 0.0876], ["Si", 0.4973, 0.5034, 0.0878], ["Si", 0.7422, 0.7627, 0.0889], ["Ge", 0.1084, 0.3668, 0.0486], ["Si", 0.3793, 0.1296, 0.0555], ["Ge", 0.1234, 0.8679, 0.0411], ["Si", 0.3839, 0.6355, 0.0412], ["Ge", 0.6271, 0.3826, 0.0426], ["Si", 0.8766, 0.1331, 0.0411], ["Ge", 0.6025, 0.8632, 0.0394], ["Si", 0.8798, 0.6481, 0.0486], ["Si", 0.0276, 0.2297, 0.9951], ["Ge", 0.2475, 0.025, 0.0071], ["Si", 0.0148, 0.73, 0.9944], ["Ge", 0.2193, 0.5148, 0.0082], ["Si", 0.5061, 0.2319, 0.0082], ["Ge", 0.7177, 0.027, 0.0002], ["Si", 0.5089, 0.6698, 0.978], ["Ge", 0.7535, 0.5348, 0.0025], ["O", 0.132, 0.6202, 0.4572], ["O", 0.9005, 0.0214, 0.8116], ["Ti", 0.3739, 0.8856, 0.9139], ["Ti", 0.3225, 0.1958, 0.6611], ["O", 0.5009, 0.9448, 0.7193], ["O", 0.484, 0.2092, 0.6627], ["O", 0.2865, 0.0089, 0.6662], ["O", 0.644, 0.029, 0.6505], ["Ti", 0.3543, 0.5269, 0.6505], ["O", 0.0921, 0.603, 0.9848], ["O", 0.5727, 0.5988, 0.746], ["O", 0.2392, 0.189, 0.8998], ["O", 0.6852, 0.0786, 0.854], ["O", 0.1671, 0.325, 0.7398], ["O", 0.1253, 0.2333, 0.6564], ["O", 0.6486, 0.3224, 0.6176], ["O", 0.4596, 0.0407, 0.8922], ["O", 0.711, 0.4327, 0.7148], ["O", 0.2824, 0.6488, 0.8142], ["O", 0.1609, 0.0541, 0.7483], ["Ti", 0.0739, 0.2001, 0.8758], ["O", 0.1195, 0.1507, 0.8211], ["Ti", 0.7224, 0.1758, 0.6341], ["O", 0.7822, 0.5184, 0.7926], ["Ti", 0.8538, 0.8536, 0.8094], ["O", 0.5237, 0.4932, 0.6698], ["O", 0.352, 0.1551, 0.726], ["O", 0.9992, 0.4446, 0.4905], ["O", 0.6841, 0.213, 0.7003], ["O", 0.3584, 0.3722, 0.4598], ["O", 0.7732, 0.6975, 0.7194], ["O", 0.5993, 0.1367, 0.9857], ["Zr", 0.9922, 0.1419, 0.6185], ["Zr", 0.2541, 0.2153, 0.7784], ["O", 0.6448, 0.3196, 0.8199], ["O", 0.6948, 0.8301, 0.8015], ["O", 0.8822, 0.2157, 0.8594], ["O", 0.626, 0.094, 0.7761], ["O", 0.9708, 0.4166, 0.7021], ["O", 0.781, 0.0142, 0.9484], ["O", 0.0251, 0.0602, 0.8998], ["O", 0.8681, 0.8691, 0.4562], ["O", 0.3185, 0.1518, 0.6029], ["O", 0.4152, 0.8551, 0.8535], ["Ti", 0.9063, 0.8686, 0.6953], ["Ti", 0.6331, 0.0535, 0.7177], ["O", 0.9446, 0.6195, 0.6058], ["O", 0.2504, 0.8301, 0.7385], ["Ti", 0.7636, 0.198, 0.8156], ["O", 0.2931, 0.3848, 0.8098], ["O", 0.2957, 0.7911, 0.4763], ["Ti", 0.8426, 0.3191, 0.7126], ["O", 0.6483, 0.5182, 0.5539], ["O", 0.3094, 0.7024, 0.6553], ["Ti", 0.6393, 0.4514, 0.7783], ["Zr", 0.5108, 0.0397, 0.8271], ["O", 0.0031, 0.2942, 0.9491], ["Ti", 0.3103, 0.824, 0.8093], ["O", 0.3027, 0.5763, 0.7273], ["O", 0.4838, 0.9671, 0.4915], ["Ti", 0.5978, 0.4754, 0.6064], ["O", 0.9573, 0.9985, 0.6729], ["Ti", 0.0044, 0.2832, 0.5078], ["O", 0.9488, 0.7152, 0.8246], ["O", 0.1063, 0.3771, 0.8771], ["O", 0.6552, 0.6567, 0.983], ["O", 0.014, 0.2478, 0.5637], ["Ti", 0.0886, 0.6629, 0.6236], ["Ti", 0.0612, 0.9909, 0.7883], ["O", 0.5747, 0.742, 0.6767], ["Ti", 0.5527, 0.3354, 0.6948], ["O", 0.349, 0.4791, 0.8775], ["O", 0.4174, 0.1968, 0.8202], ["Ti", 0.3829, 0.8601, 0.5186], ["O", 0.0454, 0.9693, 0.4979], ["O", 0.2216, 0.8392, 0.9087], ["Ti", 0.9182, 0.5513, 0.8237], ["Ti", 0.8262, 0.7394, 0.5952], ["O", 0.2318, 0.4482, 0.955], ["Ti", 0.3791, 0.1591, 0.9225], ["O", 0.1351, 0.131, 0.9894], ["O", 0.7095, 0.714, 0.4875], ["O", 0.2584, 0.9405, 0.5459], ["O", 0.1522, 0.237, 0.4815], ["O", 0.5083, 0.5058, 0.815], ["O", 0.1087, 0.6126, 0.8855], ["Ti", 0.3242, 0.9875, 0.7246], ["O", 0.6443, 0.1196, 0.4612], ["O", 0.965, 0.873, 0.7565], ["Zr", 0.0541, 0.7889, 0.8848], ["O", 0.406, 0.2745, 0.9713], ["O", 0.8457, 0.2509, 0.7658], ["Ti", 0.1868, 0.4973, 0.8436], ["O", 0.3386, 0.0138, 0.9583], ["O", 0.8198, 0.11, 0.5957], ["O", 0.921, 0.8403, 0.5628], ["O", 0.9855, 0.7771, 0.9463], ["O", 0.5168, 0.5472, 0.4824], ["O", 0.8714, 0.2346, 0.6599], ["Zr", 0.6145, 0.7904, 0.7437], ["Ti", 0.4053, 0.5956, 0.7746], ["Zr", 0.842, 0.0412, 0.8902], ["O", 0.5047, 0.3568, 0.7476], ["O", 0.4479, 0.7584, 0.7763], ["O", 0.1434, 0.8817, 0.8247], ["O", 0.4698, 0.2987, 0.8961], ["O", 0.0667, 0.4989, 0.8042], ["O", 0.4617, 0.7782, 0.9467], ["Ti", 0.5931, 0.6444, 0.5216], ["O", 0.1652, 0.527, 0.6515], ["Ti", 0.1291, 0.376, 0.6869], ["O", 0.7187, 0.5751, 0.6325], ["Zr", 0.0076, 0.4759, 0.9261], ["O", 0.6672, 0.7674, 0.5774], ["Ti", 0.293, 0.9935, 0.6034], ["Zr", 0.5972, 0.8614, 0.6284], ["Ti", 0.0756, 0.8934, 0.5528], ["O", 0.4741, 0.5372, 0.9563], ["O", 0.0588, 0.7494, 0.6767], ["O", 0.1424, 0.7527, 0.5786], ["O", 0.4222, 0.5081, 0.5998], ["Ti", 0.2166, 0.7067, 0.702], ["O", 0.8043, 0.8236, 0.6438], ["O", 0.1012, 0.0005, 0.5983], ["O", 0.3145, 0.3681, 0.6714], ["Ti", 0.444, 0.3601, 0.8403], ["O", 0.4417, 0.9165, 0.6009], ["O", 0.8593, 0.4967, 0.9626], ["O", 0.3642, 0.9833, 0.7883], ["Ti", 0.6783, 0.5973, 0.6886], ["O", 0.4595, 0.7287, 0.5385], ["O", 0.8919, 0.5031, 0.8774], ["O", 0.8781, 0.8691, 0.8719], ["O", 0.8518, 0.2391, 0.4862], ["Ti", 0.3828, 0.425, 0.9311], ["O", 0.7435, 0.9329, 0.7218]]}, "structure_after_r2scan": {"lattice_angstrom": [[10.99, 0.0, 0.0], [0.0, 10.99, 0.0], [0.0, 0.0, 31.033]], "sites_fractional": [["Si", 0.9871, 0.9544, 0.4486], ["Si", 0.2544, 0.2736, 0.4422], ["Si", 0.0304, 0.5171, 0.4431], ["Si", 0.233, 0.7152, 0.4355], ["Si", 0.534, 0.0283, 0.4448], ["Si", 0.7566, 0.2114, 0.4451], ["Si", 0.4682, 0.4655, 0.4425], ["Si", 0.7693, 0.7653, 0.4413], ["Ge", 0.1233, 0.3759, 0.395], ["Si", 0.3775, 0.1282, 0.4041], ["Ge", 0.1235, 0.8645, 0.3979], ["Si", 0.3804, 0.6127, 0.3962], ["Ge", 0.6309, 0.3618, 0.4052], ["Si", 0.8901, 0.1088, 0.4007], ["Ge", 0.6228, 0.8737, 0.4], ["Si", 0.8789, 0.6211, 0.4014], ["Si", 0.9971, 0.2445, 0.3543], ["Ge", 0.2532, 0.0021, 0.3563], ["Si", 0.9953, 0.7447, 0.3534], ["Ge", 0.2504, 0.5003, 0.3507], ["Si", 0.4998, 0.2478, 0.356], ["Ge", 0.7531, 0.9985, 0.354], ["Si", 0.4992, 0.7484, 0.3544], ["Ge", 0.7489, 0.4971, 0.3567], ["Si", 0.1236, 0.1264, 0.3099], ["Si", 0.3764, 0.3736, 0.3099], ["Si", 0.1236, 0.6264, 0.3099], ["Si", 0.3764, 0.8736, 0.3099], ["Si", 0.6236, 0.1264, 0.3099], ["Si", 0.8764, 0.3736, 0.3099], ["Si", 0.6236, 0.6264, 0.3099], ["Si", 0.8764, 0.8736, 0.3099], ["Si", 0.9986, 0.0014, 0.2666], ["Si", 0.2514, 0.2486, 0.2666], ["Si", 0.9986, 0.5014, 0.2666], ["Si", 0.2514, 0.7486, 0.2666], ["Si", 0.4986, 0.0014, 0.2666], ["Si", 0.7514, 0.2486, 0.2666], ["Si", 0.4986, 0.5014, 0.2666], ["Si", 0.7514, 0.7486, 0.2666], ["Ge", 0.1236, 0.3736, 0.2223], ["Si", 0.3764, 0.1264, 0.2223], ["Ge", 0.1236, 0.8736, 0.2223], ["Si", 0.3764, 0.6264, 0.2223], ["Ge", 0.6236, 0.3736, 0.2223], ["Si", 0.8764, 0.1264, 0.2223], ["Ge", 0.6236, 0.8736, 0.2223], ["Si", 0.8764, 0.6264, 0.2223], ["Si", 0.9986, 0.2486, 0.1771], ["Ge", 0.2514, 0.0014, 0.1771], ["Si", 0.9986, 0.7486, 0.1771], ["Ge", 0.2514, 0.5014, 0.1771], ["Si", 0.4986, 0.2486, 0.1771], ["Ge", 0.7514, 0.0014, 0.1771], ["Si", 0.4986, 0.7486, 0.1771], ["Ge", 0.7514, 0.5014, 0.1771], ["Si", 0.1236, 0.1264, 0.1328], ["Si", 0.3764, 0.3736, 0.1328], ["Si", 0.1236, 0.6264, 0.1328], ["Si", 0.3764, 0.8736, 0.1328], ["Si", 0.6236, 0.1264, 0.1328], ["Si", 0.8764, 0.3736, 0.1328], ["Si", 0.6236, 0.6264, 0.1328], ["Si", 0.8764, 0.8736, 0.1328], ["Si", 0.9958, 0.0015, 0.0863], ["Si", 0.2438, 0.2558, 0.0921], ["Si", 0.9919, 0.5065, 0.0902], ["Si", 0.2529, 0.7514, 0.0875], ["Si", 0.5041, 0.9948, 0.091], ["Si", 0.7523, 0.2532, 0.0876], ["Si", 0.4963, 0.5034, 0.088], ["Si", 0.7402, 0.764, 0.089], ["Ge", 0.1045, 0.3653, 0.0473], ["Si", 0.3773, 0.13, 0.0556], ["Ge", 0.1217, 0.8674, 0.0408], ["Si", 0.3798, 0.6326, 0.0409], ["Ge", 0.6241, 0.3814, 0.0426], ["Si", 0.8729, 0.1307, 0.0402], ["Ge", 0.5966, 0.8599, 0.0385], ["Si", 0.8747, 0.6465, 0.0487], ["Si", 0.0243, 0.2255, 0.9949], ["Ge", 0.2451, 0.0254, 0.0082], ["Si", 0.0098, 0.7284, 0.9956], ["Ge", 0.2143, 0.514, 0.008], ["Si", 0.5036, 0.2315, 0.0085], ["Ge", 0.7106, 0.0252, 0.0018], ["Si", 0.5043, 0.6709, 0.979], ["Ge", 0.7479, 0.5333, 0.0034], ["O", 0.1333, 0.6196, 0.4558], ["O", 0.8871, 0.0271, 0.8121], ["Ti", 0.3679, 0.8858, 0.9141], ["Ti", 0.3219, 0.1859, 0.6613], ["O", 0.4799, 0.9354, 0.7126], ["O", 0.4891, 0.1667, 0.6737], ["O", 0.2735, 0.9999, 0.6647], ["O", 0.6518, 0.0251, 0.6432], ["Ti", 0.3724, 0.5235, 0.6463], ["O", 0.0868, 0.6025, 0.9833], ["O", 0.5705, 0.6007, 0.7454], ["O", 0.2335, 0.1874, 0.8999], ["O", 0.6801, 0.0799, 0.8491], ["O", 0.1774, 0.3318, 0.7363], ["O", 0.1381, 0.2334, 0.6547], ["O", 0.6381, 0.3156, 0.6203], ["O", 0.4541, 0.0422, 0.8917], ["O", 0.7181, 0.4309, 0.7162], ["O", 0.2782, 0.6477, 0.813], ["O", 0.142, 0.0543, 0.7489], ["Ti", 0.0699, 0.1987, 0.88], ["O", 0.1093, 0.1501, 0.823], ["Ti", 0.73, 0.1713, 0.6309], ["O", 0.7711, 0.5252, 0.7945], ["Ti", 0.8435, 0.8544, 0.8098], ["O", 0.5346, 0.4976, 0.6684], ["O", 0.3298, 0.148, 0.7253], ["O", 0.9993, 0.4464, 0.4886], ["O", 0.689, 0.2113, 0.6974], ["O", 0.3592, 0.372, 0.4587], ["O", 0.7728, 0.7051, 0.7204], ["O", 0.5933, 0.1353, 0.9848], ["Zr", 0.9989, 0.1462, 0.6142], ["Zr", 0.2406, 0.2118, 0.7784], ["O", 0.6623, 0.3102, 0.8118], ["O", 0.6864, 0.8337, 0.7988], ["O", 0.8788, 0.2191, 0.8606], ["O", 0.5927, 0.0819, 0.7689], ["O", 0.9721, 0.4104, 0.6976], ["O", 0.7677, 0.0097, 0.9482], ["O", 0.0139, 0.0564, 0.9006], ["O", 0.8678, 0.8681, 0.456], ["O", 0.3329, 0.1436, 0.604], ["O", 0.4075, 0.8586, 0.8527], ["Ti", 0.8777, 0.8812, 0.698], ["Ti", 0.6028, 0.0643, 0.7114], ["O", 0.955, 0.6047, 0.6021], ["O", 0.2398, 0.8256, 0.7373], ["Ti", 0.781, 0.1907, 0.8147], ["O", 0.2709, 0.3801, 0.8108], ["O", 0.2941, 0.7884, 0.4755], ["Ti", 0.8418, 0.3096, 0.711], ["O", 0.6678, 0.5147, 0.554], ["O", 0.326, 0.692, 0.6539], ["Ti", 0.6384, 0.4427, 0.7768], ["Zr", 0.4998, 0.0415, 0.8254], ["O", 0.0021, 0.2853, 0.9467], ["Ti", 0.3018, 0.8226, 0.8097], ["O", 0.3042, 0.5695, 0.7272], ["O", 0.4815, 0.9688, 0.4893], ["Ti", 0.6138, 0.4755, 0.6058], ["O", 0.9465, 0.9985, 0.673], ["Ti", 0.0061, 0.2864, 0.5053], ["O", 0.9378, 0.7181, 0.8264], ["O", 0.0975, 0.3774, 0.8772], ["O", 0.6511, 0.6504, 0.98], ["O", 0.022, 0.2534, 0.5622], ["Ti", 0.1013, 0.644, 0.6193], ["Ti", 0.0511, 0.995, 0.7904], ["O", 0.5817, 0.7387, 0.675], ["Ti", 0.5427, 0.3279, 0.6891], ["O", 0.3353, 0.4797, 0.8771], ["O", 0.4048, 0.1984, 0.8181], ["Ti", 0.385, 0.8583, 0.5159], ["O", 0.0465, 0.9635, 0.4972], ["O", 0.2144, 0.8413, 0.9076], ["Ti", 0.9067, 0.5539, 0.8262], ["Ti", 0.8348, 0.7265, 0.5955], ["O", 0.2236, 0.4461, 0.954], ["Ti", 0.3752, 0.158, 0.9232], ["O", 0.1341, 0.1294, 0.9879], ["O", 0.7098, 0.7091, 0.4851], ["O", 0.2623, 0.9368, 0.5457], ["O", 0.1525, 0.2373, 0.4795], ["O", 0.4986, 0.4915, 0.8122], ["O", 0.0992, 0.6152, 0.8852], ["Ti", 0.3133, 0.9791, 0.7232], ["O", 0.6448, 0.12, 0.4602], ["O", 0.9472, 0.8782, 0.7578], ["Zr", 0.0435, 0.7919, 0.8868], ["O", 0.4043, 0.2756, 0.9708], ["O", 0.8616, 0.2379, 0.762], ["Ti", 0.1717, 0.4999, 0.8446], ["O", 0.3342, 0.0127, 0.9579], ["O", 0.8287, 0.1149, 0.5908], ["O", 0.9271, 0.8284, 0.5626], ["O", 0.9776, 0.7776, 0.9473], ["O", 0.5204, 0.5374, 0.484], ["O", 0.8766, 0.2317, 0.6569], ["Zr", 0.603, 0.7945, 0.7411], ["Ti", 0.4041, 0.5967, 0.774], ["Zr", 0.8294, 0.0423, 0.8917], ["O", 0.5082, 0.3505, 0.7427], ["O", 0.4414, 0.7604, 0.7754], ["O", 0.1354, 0.8808, 0.8241], ["O", 0.459, 0.2988, 0.8946], ["O", 0.052, 0.5, 0.8047], ["O", 0.4552, 0.7771, 0.9458], ["Ti", 0.5998, 0.6384, 0.5205], ["O", 0.187, 0.5054, 0.6453], ["Ti", 0.1272, 0.3775, 0.6849], ["O", 0.734, 0.5697, 0.6348], ["Zr", 0.0019, 0.4728, 0.9287], ["O", 0.6754, 0.755, 0.5771], ["Ti", 0.2969, 0.9856, 0.6029], ["Zr", 0.6037, 0.8543, 0.6259], ["Ti", 0.0785, 0.8888, 0.5511], ["O", 0.4656, 0.5395, 0.9547], ["O", 0.0783, 0.7204, 0.6725], ["O", 0.1507, 0.7475, 0.5779], ["O", 0.4426, 0.5135, 0.5958], ["Ti", 0.2264, 0.7004, 0.6996], ["O", 0.8103, 0.815, 0.6429], ["O", 0.1006, 0.9996, 0.5959], ["O", 0.3599, 0.3529, 0.6661], ["Ti", 0.4173, 0.3637, 0.8407], ["O", 0.4424, 0.9073, 0.6023], ["O", 0.8554, 0.4862, 0.9643], ["O", 0.3532, 0.9811, 0.7868], ["Ti", 0.6866, 0.5948, 0.6906], ["O", 0.4707, 0.7322, 0.5358], ["O", 0.8849, 0.5024, 0.8795], ["O", 0.8674, 0.8731, 0.8722], ["O", 0.8524, 0.2418, 0.4847], ["Ti", 0.3761, 0.4247, 0.9319], ["O", 0.7222, 0.9391, 0.7166]]}, "definitions": "The barrier for holes is the channel's valence edge less the insulator's, and that for electrons is the insulator's conduction edge less the channel's. By our own rule, the glass's valence edge passes over one filled level for every 20 anions, which in oxides usually puts it 0.2 to 0.7 eV under the highest, and with nitrogen can put it further. Its conduction edge passes over up to as many empty levels that are spread over fewer than ten atoms.", "run_times": ["r²SCAN and HSE06 on the channel's crystal in our DFT code (8 atoms): 120 s on 16 vCPUs (Intel Xeon).", "melt, quench and vibrations of the glass with PET-MAD, 6 runs (105 atoms): 916 to 2,461 s each on 4 vCPUs (AMD EPYC, Intel Xeon).", "r²SCAN relaxation of the glass in our DFT code, 6 runs (105 atoms): 199 to 940 s each on 16 vCPUs (AMD EPYC, Intel Xeon).", "levels of the glass in our DFT code, once with HSE06 and twice with dielectric-dependent PBE0, 6 runs (105 atoms): 274 to 733 s each on 16 vCPUs (AMD EPYC, Intel Xeon).", "melt and quench of the insulator on the channel with PET-MAD, 10 runs (224 atoms): 690 to 1,051 s each on 16 vCPUs (AMD EPYC, Intel Xeon).", "r²SCAN relaxation of the stack in our DFT code, 10 runs (224 atoms): 220 to 467 s each on 16 vCPUs (AMD EPYC, Intel Xeon)."]}